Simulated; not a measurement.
{"formula": "UAsS", "space_group": "P4/nmm", "property": "orbital make-up of the electronic states", "method": {"name": "r²SCAN, with Löwdin's projections of the states", "program": "our DFT code", "known_error": "In our tests on 61 crystals, our DFT code and VASP agreed within 0.05 eV on a centre and 1 point on a share nine times in ten, but another choice of orbitals often changes a share by 10 to 60% of itself, and typically moves a centre by 0.1 eV, or by 0.3 for an early metal's d and 0.7 for a metal's p."}, "notes": ["Our DFT code projects the states on free atoms' orbitals, made orthogonal by Löwdin's method, and our own script averages over energy, so counts and shares are approximate.", "A shell's centre is the mean energy of the middle 80% of its filled states, over all its element's atoms, and its marks are the means around their 10% and 90% points. Its count includes its share of the bonds, so a formally empty shell has one too.", "Energies are from the Fermi level, and states are counted down to −12 eV, or −17 for U 6d, As 4s, As 4p and S 3p. A shell may have gaps between its marks, so its centre is a mean and needn't be a level. Weight in a distant band can pull a mark far out, and the centre too.", "In reality the 5f states of U are much changed by spin–orbit coupling and by correlation, which are left out, so their figures are only a rough guide.", "Densities of states are of both spins, and are converged to about 5%, except beside narrow peaks and in dips. Those at the Fermi level are averaged over about 0.1 eV, so beside a steep edge they take in its tail.", "The rest of the states lies in shells that aren't named, such as most elements' outer s, or in no orbital, as between the atoms. Most metals' empty p shells aren't projected on, so their neighbours' counts and shares take in part of that weight.", "The d shell of U is wide enough to take in part of the neighbours' states, so its weight in the filled states and at the Fermi level can be too high.", "The remaining notes are on the crystal's structure and ground state.", "A partly filled 5f shell has several states in r²SCAN, and a calculation can end in one that is up to 0.1 eV per atom above the lowest, with another gap and another ranking of the magnetic orders. In our tests, r²SCAN's volumes for metals with moments on uranium ran from 4% too small to 7% too large.", "DFT can miss strong correlation in the 5f bands of uranium, so the real states at the Fermi level may be quite different.", "r²SCAN can give a metal moments that are too large, or that the real one lacks, and can choose the wrong order."], "caution": "The crystal's structure or ground state is in some doubt; see the notes after the results.", "values": {"filled_shells": {"U 6d": {"electrons_per_atom": 2.3, "centre_eV": null, "lower_mark_eV": null, "upper_mark_eV": -1.5}, "U 5f": {"electrons_per_atom": 3.0, "centre_eV": -0.64, "lower_mark_eV": -2.9, "upper_mark_eV": -0.2}, "As 4s": {"electrons_per_atom": 1.6, "centre_eV": -10.92, "lower_mark_eV": -13.0, "upper_mark_eV": -5.7}, "As 4p": {"electrons_per_atom": 3.3, "centre_eV": -3.34, "lower_mark_eV": null, "upper_mark_eV": -1.4}, "S 3p": {"electrons_per_atom": 4.4, "centre_eV": -4.09, "lower_mark_eV": -5.5, "upper_mark_eV": -2.7}}, "states_at_the_fermi_level_per_eV_per_atom": 0.53, "mean_states_per_eV_per_atom_in_ranges_from_the_fermi_level": {"−1.5 to 0 eV": 0.69, "−0.3 to 0 eV": 0.91, "0 to 0.3 eV": 0.48, "0 to 1.5 eV": 0.9}, "shares_at_the_fermi_level_percent": {"U 5f": 75, "As 4p": 12, "U 6d": 7, "S 3p": 3, "As 4s": 2, "the rest": 1}, "states_at_the_fermi_level_per_eV_per_atom_of_its_element": {"U 6d": 0.12, "U 5f": 1.2, "As 4s": 0.026, "As 4p": 0.19, "S 3p": 0.041}}, "structure": {"origin_choice": 2, "cell": {"a": 3.907, "c": 8.424}, "sites": [["U", "2c", 0.25, 0.25, 0.2828], ["As", "2a", 0.75, 0.25, 0], ["S", "2c", 0.25, 0.25, 0.6292]], "relaxed_in": "r²SCAN", "starting_structure": "a measured one from the Crystallography Open Database"}, "ground_state": {"method": "r²SCAN", "program": "our DFT code", "energy_above_hull_meV_per_atom": 0, "magnetic_order": "ferromagnetic", "kind_of_order_is_decided_in_this_method": false}, "notes_on_the_results": {"notes": ["Part of U 6d lies far down, among the s bands, which pull its lower mark down to −12.8 eV, and can pull its centre too, which comes out at −4.93 eV, so neither is given as a value.", "Part of As 4p lies far down, among the s bands, which pull its lower mark down to −7.3 eV, so that isn't given as a value.", "Within 1.5 eV of the Fermi level the density of states, per eV and atom and averaged over about 0.1 eV, is highest (2.12) at +1.40 eV. Within 1.5 eV of the Fermi level it is lowest (0.098) at −1.30 eV.", "The remaining notes are on the crystal's structure and ground state.", "Its volume ends 5% larger than in the measured structure from which it began, which is beyond the usual error.", "The ground state's moments on uranium are the spins alone, without the orbital moments that spin–orbit coupling brings. The real moments on uranium, and their order, may be quite different, and in many such metals they vanish.", "The magnetic order is undecided, since the lowest states are too close to rank with confidence."]}, "run_times": {"this_property": ["Our DFT code, r²SCAN single point with density of states (6 atoms, 405 k-points, 2,312-point k-mesh for the density of states, spin-polarised): 20 s on 16 vCPUs (AMD EPYC)."]}}